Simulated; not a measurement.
{"material": "amorphous Ta₆₂Hf₁₇Ge₁₁Si₁₀ oxide", "nominal_atomic_percent": {"Ge": 3.32, "Hf": 5.14, "O": 69.79, "Si": 3.02, "Ta": 18.73}, "how_its_cells_were_made": "The learned potential PET-MAD-S 1.6 cooled 6 melts of about 98 atoms (starting temperature 4100 to 4400 K) at 89 to 98 K/ps, with its pressure corrected to DFT's, to 45% of their starting temperature, and then to 300 K in a few ps. VASP, in r²SCAN+rVV10 without spin, then relaxed each glass's atoms and volume at 0 K. Springs kept the hot anions from pairing. So fast a quench leaves more disorder than a real glass has, and the composition may really crystallise or unmix.", "cell": "Number 3 of 6. One cell's values scatter about the glass's.", "atoms_in_the_cell": {"Ge": 4, "Hf": 5, "O": 69, "Si": 3, "Ta": 18}, "structure": {"method": "A learned potential's quench, last relaxed in r²SCAN+rVV10 by our DFT code.", "cubic_cell_side_angstrom": 11.075, "positions_angstrom": {"Ge": [[5.77, 6.27, 10.08], [2.46, 0.17, 4.98], [9.47, 6.51, 4.74], [9.27, 5.47, 7.89]], "Hf": [[3.07, 7.56, 0.42], [7.49, 2.87, 9.15], [8.92, 10.09, 1.97], [1.68, 2.63, 0.36], [3.91, 9.38, 3.3]], "O": [[2.75, 3.3, 2.15], [7.39, 2.73, 0.07], [1.34, 8.83, 0.57], [5.47, 3.93, 1.61], [2.45, 5.75, 1.16], [5.51, 2.41, 8.86], [0.47, 2.37, 7.7], [4.44, 8.93, 1.33], [0.18, 2.47, 1.86], [3.72, 4.25, 4.23], [6.98, 5.7, 2.62], [9.39, 5.17, 3.65], [1.02, 1.52, 4.24], [2.8, 10.82, 9.99], [4.86, 0.1, 3.02], [1.58, 10.96, 6.47], [2.29, 8.05, 2.73], [6.89, 7.4, 10.88], [7.17, 9.28, 1.38], [4.43, 6.42, 3.06], [5.92, 8.43, 6.5], [10.74, 7.6, 4.24], [0.37, 4.32, 0.32], [5.63, 2.87, 5.4], [2.05, 3.92, 9.43], [9.48, 2.64, 9.41], [3.71, 9.99, 5.21], [5.39, 6.65, 8.44], [0.08, 6.24, 1.99], [9.69, 8.21, 1.4], [10.94, 5.14, 8.46], [5.75, 8.54, 3.95], [8.66, 6.67, 9.02], [1.64, 3.65, 5.91], [7.51, 0.81, 8.73], [8.98, 9.22, 10.11], [1.79, 0.66, 1.13], [4.46, 8.33, 10.1], [8.35, 9.6, 6.83], [2.25, 6.81, 9.79], [6.72, 4.8, 10.2], [3.55, 2.21, 10.8], [3.47, 1.64, 4.77], [0.65, 1.41, 10.07], [10.57, 10.89, 0.79], [0.71, 4.32, 3.5], [2.11, 10.63, 3.35], [10.02, 0.24, 8.47], [5.64, 5.51, 5.41], [4.48, 10.56, 8.24], [3.01, 1.48, 8.08], [4.61, 6.03, 0.31], [8.02, 0.66, 1.28], [8.1, 4.22, 7.75], [10.87, 9.84, 2.97], [3.85, 4.07, 6.97], [8.72, 3.3, 2.09], [7.87, 7.32, 4.8], [0.89, 9.73, 8.97], [6.35, 11.05, 5.47], [10.76, 6.89, 10.49], [8.84, 5.51, 0.73], [6.58, 9.33, 9.13], [7.05, 1.84, 3.41], [3.12, 8.57, 7.63], [8.27, 9.81, 3.87], [5.52, 0.08, 10.83], [9.79, 6.18, 6.39], [9.62, 0.95, 3.13]], "Si": [[4.72, 4.18, 5.61], [8.35, 1.71, 2.43], [10.63, 1.71, 8.86]], "Ta": [[5.54, 1.22, 4.35], [6.14, 6.6, 3.95], [10.44, 4.47, 2.15], [5.89, 9.34, 0.07], [2.24, 3.14, 7.7], [0.46, 0.58, 2.57], [0.89, 5.57, 9.97], [7.27, 4.32, 0.98], [2.02, 3.19, 4.17], [0.39, 8.01, 2.53], [8.4, 10.31, 8.6], [7.23, 9.34, 5.29], [8.95, 7.37, 10.8], [4.45, 1.12, 9.62], [1.0, 10.47, 10.74], [5.03, 8.56, 8.1], [3.9, 4.9, 2.02], [2.48, 10.28, 8.02]]}}, "density": {"method": "The volume that VASP's r²SCAN+rVV10 gave after the learned potential's quench.", "known_error": "It was 4% from the measured density (root mean square) in 45 oxide glasses and dense films.", "g_per_cm3": 6.88}, "thermal_conductivity": {"method": "Calculated by the harmonic theory of Allen and Feldman, in r²SCAN+rVV10 without spin, by our plane-wave PAW DFT code. That relaxed the cell's atoms again at its volume, to 0.003 eV/Å, and found its force constants by perturbation theory, at 500 eV and Γ. They were interpolated to 4×4×4 wavevectors, with the long-ranged forces of the Born charges. A mode's diffusivity sums its couplings to the others by the heat flux, and we gave that sum's delta function a Gaussian's standard deviation of 1.2 meV, which is four spacings of the lower half of the modes. The modes have Bose–Einstein statistics, and the structure is frozen at every temperature. Anharmonicity, the long free paths of sound waves, any electrons' heat and a film's interfaces are left out.", "known_error": "It usually reads low, and it failed its check on films. For about 55 bulk oxide glasses at room temperature, it gave a median 0.8 of the measured value, and 0.65 to 1.1 for eight in ten. About a quarter of those were measured as diffusivities, which we multiplied by our own heat capacities. For 19 oxide and nitride films the median was 0.8 too, but that range was 0.5 to 1.6, and it predicted the changes between one laboratory's films no better than assuming none. In–Zn and In–Ga–Zn oxides read 0.45 to 0.75, and no oxide of Hf or Zr could be checked. Other temperatures are nearly unchecked, and the cold values can be much lower still, as Si₃N₄'s was at 100 K.", "at_300_k_w_per_m_k": 0.639, "along_x_y_and_z_at_300_k_w_per_m_k": [0.703, 0.642, 0.572], "by_temperature_w_per_m_k": {"100 K": 0.329, "150 K": 0.44, "200 K": 0.525, "250 K": 0.59, "300 K": 0.639, "400 K": 0.705, "500 K": 0.744, "600 K": 0.769}}, "dielectric_response": {"method": "Perturbation theory in r²SCAN+rVV10 by our DFT code, on a shifted 2×2×2 mesh, with the ions' part from the harmonic modes at Γ. One soft mode can dominate that part in a cell.", "known_error": "These weren't themselves checked against measurements. In 356 oxide cells both constants were a median 2% above those of a method in VASP, whose static constant erred by about 25% against measured oxides. That one was 1.6 to 1.8 times too high for five of nine films with much La or Zr, and only 0.4 to 0.6 of the four highest measured constants, those of Nb₂O₅, SrTa₂O₆, LaLuO₃ and a bismuth borate.", "electronic_dielectric_constant": 3.89, "static_dielectric_constant": 15.4, "mean_born_charges_e": {"Ge": 3.75, "Hf": 5.18, "O": -2.31, "Si": 3.92, "Ta": 5.91}}, "run_times": ["r²SCAN+rVV10 relaxation, perturbation theory with a field and Allen–Feldman sums in our DFT code (99 atoms): 596 s on 16 vCPUs (AMD EPYC)."]}